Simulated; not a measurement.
{"material": "amorphous SiO₂/largely crystalline HfO₂ with an oxide layer of 75% Li and 25% Na", "family": "dipole layers between amorphous silica and largely crystalline hafnia", "design": {"dopant": "Li", "codopant": "Na", "share": 25}, "added_cations_1e14_per_cm2": {"Li": 5.44, "Na": 1.81}, "method": "Learned potentials made this structure. NEP89 quenched the two films, and PET-MAD relaxed them, and then, with every mass set to 25 u, melted the middle of the stack at 5000 K, held it at 3200 K for 4.5 ps, cooled it to 1400 K in 9 ps and then to 100 K, and relaxed it. r²SCAN at 500 eV (PAW, Γ point, dipole correction) then relaxed it for up to 12 steps, towards 0.12 eV/Å. Atoms tagged 0 stayed where the potentials put them, and those tagged 2 moved as one body. The undoped stacks' and crystalline oxides' values were calculated beforehand in the DFT code, with the same PAW files. A threshold shift is the vacuum step of a blank, which is the same stack with a layer of HfO₂, less this stack's.", "check_against_measurements": "This method missed its check: for six elements, differences between mean shifts were 0.32 V off, where 0.25 was allowed and predicting no change gives 0.44. That supports a large change's direction, and not its size. The other quantities are unchecked. No measured shift was compared for Li. No measured shift was compared for Na.", "limits": "There is no silicon channel, gate metal or fixed charge, and the layer was put at the interface by hand. The potentials have no explicit long-range electrostatics. PET-MAD's energies favour large dipoles more than r²SCAN's do, so it probably exaggerates differences between layers. The slab's free faces can set its gap. The melt's height is fixed by an assumed volume for each oxide, which the added thickness mostly repeats.", "note": "This is one small glass. Its step scatters from glass to glass by 0.6 to 1.2 V, depending on the layer, so only the mean of many is a prediction. A state's shares are as the DFT code divides it among the atoms, and another division would give other shares.", "zero_of_the_shifts": "The blank only adds HfO₂ to HfO₂, which should shift nothing, yet its vacuum step lies 0.26 ± 0.05 V from that of the stack with no layer, for an unknown cause. So the zero of these shifts is unsure by about that much, and those from the blank were mostly more negative than the measured ones.", "threshold_shift_of_all_cells_V": {"mean": -1.028, "standard_error": 0.078, "cells": 127, "mean_from_the_stack_with_no_layer": -0.762}, "r2SCAN": {"vacuum_step_hafnia_less_silica_eV": -0.932, "slab_gap_eV": 4.244, "highest_filled_state_shares": {"O": 0.94, "Si": 0.02, "Hf": 0.02, "Na": 0.0, "Li": 0.03}, "lowest_empty_state_shares": {"O": 0.4, "Si": 0.0, "Hf": 0.6, "Na": 0.0, "Li": 0.0}, "threshold_shift_V": -0.358, "largest_force_left_eV_per_angstrom": 0.809, "dopants": {"Li": {"effective_coordination_number": 3.28, "oxygen_bond_angstrom": 1.945, "share_of_its_oxygens_on_Si": 0.47, "share_of_its_oxygens_on_Hf": 0.71}, "Na": {"effective_coordination_number": 5.26, "oxygen_bond_angstrom": 2.43, "share_of_its_oxygens_on_Si": 0.5, "share_of_its_oxygens_on_Hf": 0.75}}, "Si_O_Si_bridges": 42, "oxygens_on_one_Si": 12, "O_O_bonds": 0}, "structure_from_the_learned_potentials": {"cell_angstrom": [10.5, 10.5, 27.0], "elements": "O O O Si O Si Si Si Si O O O Si O O Si O O Si O Si O O Si O Si O Si O Si O O O O O Si O O Si O Si O O O O O O Si O O O O O O O Si O Si Si Si Si O Si O O O O O Si O O O O Hf O Hf Hf O O O O O O O O O Hf Hf O O O Hf O Hf O O O O Hf O Hf O O O Hf O Hf Hf O O O O Hf Hf Hf O Hf Hf O Hf O O O Hf Hf Hf O O O Hf O Hf O O O O O O O O Hf O O O Na O O Li O O Li Li Li Na Li Li", "tags": "101001111001011111000011000010001111110101010010000100011110101101010100221221221222211121211122222122112111212212211112111122121221112121111222111111111111", "positions_angstrom": [[2.525, 5.379, 10.205], [8.64, 5.703, 7.306], [2.526, 9.856, 8.931], [5.654, 4.928, 6.496], [6.681, 10.021, 8.606], [6.308, 1.086, 8.877], [8.861, 5.157, 13.665], [2.651, 6.521, 11.364], [1.53, 4.787, 9.034], [6.353, 4.644, 7.942], [8.553, 8.902, 7.188], [8.048, 5.4, 15.05], [1.719, 0.686, 8.287], [9.998, 1.973, 11.458], [6.361, 7.3, 13.523], [0.604, 7.054, 13.781], [5.131, 1.306, 10.018], [9.957, 3.997, 13.809], [2.967, 1.622, 5.718], [2.766, 3.223, 5.407], [8.082, 9.222, 8.685], [2.188, 3.916, 7.776], [7.47, 7.896, 9.473], [0.751, 2.527, 10.63], [8.873, 7.211, 5.159], [7.969, 4.474, 8.153], [9.904, 9.843, 5.147], [2.728, 4.519, 6.36], [7.846, 4.94, 12.392], [0.227, 0.651, 5.688], [0.451, 7.987, 6.528], [4.494, 1.259, 5.224], [6.021, 3.603, 11.079], [9.122, 9.889, 9.706], [8.166, 4.577, 9.75], [3.192, 8.359, 9.024], [1.197, 1.346, 9.614], [5.531, 8.508, 11.454], [8.563, 2.838, 5.765], [2.098, 2.85, 11.441], [8.208, 5.837, 5.735], [7.614, 1.668, 9.613], [2.876, 1.287, 7.312], [4.446, 2.115, 12.493], [8.455, 3.114, 7.379], [5.592, 3.574, 5.631], [1.531, 6.498, 12.53], [9.53, 8.482, 5.974], [0.432, 0.506, 7.303], [6.58, 5.996, 5.688], [1.726, 0.815, 5.026], [2.553, 7.932, 10.5], [4.114, 5.325, 6.622], [0.811, 6.047, 8.314], [7.326, 1.817, 5.35], [4.994, 7.703, 12.804], [2.424, 0.374, 12.462], [2.815, 1.904, 12.579], [5.999, 7.656, 10.119], [1.43, 6.865, 7.062], [5.647, 2.055, 11.391], [1.761, 5.754, 5.911], [7.076, 4.802, 10.955], [0.434, 3.85, 9.747], [8.563, 4.352, 5.079], [6.189, 6.122, 10.627], [5.712, 1.647, 7.463], [4.769, 7.985, 9.091], [5.797, 2.002, 5.892], [4.02, 8.39, 13.923], [2.737, 7.598, 7.693], [9.898, 2.016, 5.384], [8.236, 3.048, 20.161], [9.709, 10.047, 21.546], [1.074, 6.377, 15.176], [9.711, 3.047, 21.546], [1.872, 8.297, 20.442], [7.137, 8.265, 18.224], [0.505, 4.795, 21.913], [2.985, 6.547, 20.158], [4.046, 6.456, 12.205], [5.706, 6.549, 19.964], [8.564, 1.298, 21.974], [3.313, 4.797, 21.972], [8.234, 6.55, 20.162], [2.347, 2.62, 13.938], [2.799, 3.04, 17.734], [9.404, 9.762, 14.532], [0.504, 8.298, 21.916], [4.353, 4.456, 17.767], [5.705, 10.047, 19.965], [1.006, 10.087, 17.699], [5.983, 6.736, 16.259], [8.069, 6.643, 16.701], [0.458, 3.046, 19.958], [5.753, 1.297, 21.921], [2.987, 3.047, 20.157], [8.564, 8.299, 21.974], [4.459, 3.046, 21.548], [1.784, 1.334, 18.321], [7.122, 1.298, 20.45], [3.312, 1.298, 21.971], [9.745, 10.33, 16.967], [8.716, 9.715, 12.668], [7.124, 4.798, 20.448], [1.439, 8.184, 18.224], [5.015, 6.38, 17.919], [5.935, 9.78, 17.867], [0.456, 10.046, 19.959], [1.726, 4.777, 18.374], [0.456, 6.548, 19.959], [8.565, 4.8, 21.973], [3.76, 8.555, 15.933], [7.12, 8.299, 20.451], [1.874, 4.796, 20.442], [2.246, 9.777, 16.123], [1.234, 6.392, 17.279], [8.547, 0.667, 11.188], [9.882, 2.755, 16.616], [4.456, 10.047, 21.549], [0.145, 0.854, 14.565], [4.414, 1.876, 17.475], [7.055, 1.182, 18.255], [5.943, 3.119, 17.786], [1.873, 1.298, 20.442], [9.71, 6.548, 21.545], [9.793, 5.942, 17.372], [5.754, 4.796, 21.918], [1.924, 3.586, 16.127], [4.457, 6.546, 21.548], [5.708, 3.046, 19.964], [0.544, 2.752, 14.902], [6.957, 2.809, 16.168], [8.498, 8.163, 15.541], [3.312, 8.297, 21.97], [5.426, 9.736, 15.958], [0.504, 1.298, 21.913], [3.276, 6.667, 16.635], [4.43, 8.462, 17.994], [6.847, 1.276, 12.145], [8.414, 1.464, 16.651], [2.984, 10.048, 20.158], [8.233, 10.048, 20.161], [5.752, 8.297, 21.923], [5.909, 1.288, 14.399], [9.59, 6.595, 13.303], [6.853, 5.026, 18.238], [6.657, 8.547, 14.984], [0.596, 8.646, 13.942], [7.856, 0.421, 15.117], [8.036, 7.838, 12.628], [10.219, 3.955, 18.116], [1.744, 10.196, 14.06], [2.866, 4.965, 14.517], [2.107, 9.906, 11.002], [6.323, 5.851, 14.61]]}, "structure_after_r2SCAN": {"cell_angstrom": [10.5, 10.5, 27.0], "elements": "O O O Si O Si Si Si Si O O O Si O O Si O O Si O Si O O Si O Si O Si O Si O O O O O Si O O Si O Si O O O O O O Si O O O O O O O Si O Si Si Si Si O Si O O O O O Si O O O O Hf O Hf Hf O O O O O O O O O Hf Hf O O O Hf O Hf O O O O Hf O Hf O O O Hf O Hf Hf O O O O Hf Hf Hf O Hf Hf O Hf O O O Hf Hf Hf O O O Hf O Hf O O O O O O O O Hf O O O Na O O Li O O Li Li Li Na Li Li", "tags": "101001111001011111000011000010001111110101010010000100011110101101010100221221221222211121211122222122112111212212211112111122121221112121111222111111111111", "positions_angstrom": [[2.577, 5.329, 10.145], [8.64, 5.703, 7.306], [2.487, 9.845, 8.897], [5.654, 4.928, 6.496], [6.681, 10.021, 8.606], [6.285, 1.083, 8.868], [9.03, 5.228, 13.412], [2.716, 6.498, 11.253], [1.53, 4.779, 9.02], [6.353, 4.644, 7.942], [8.553, 8.902, 7.188], [8.343, 5.42, 14.848], [1.719, 0.686, 8.287], [10.013, 1.945, 11.443], [6.431, 7.186, 13.298], [0.607, 7.242, 13.538], [5.13, 1.296, 10.019], [10.239, 4.171, 13.427], [2.967, 1.622, 5.718], [2.766, 3.223, 5.407], [8.082, 9.222, 8.685], [2.188, 3.916, 7.776], [7.515, 7.898, 9.471], [0.772, 2.54, 10.66], [8.873, 7.211, 5.159], [7.969, 4.474, 8.153], [9.904, 9.843, 5.147], [2.728, 4.519, 6.36], [7.858, 4.921, 12.301], [0.227, 0.651, 5.688], [0.451, 7.987, 6.528], [4.494, 1.259, 5.224], [5.949, 3.637, 11.045], [9.126, 9.931, 9.67], [8.173, 4.543, 9.739], [3.243, 8.393, 8.967], [1.256, 1.438, 9.583], [5.513, 8.488, 11.34], [8.563, 2.838, 5.765], [2.032, 2.812, 11.624], [8.208, 5.837, 5.735], [7.592, 1.694, 9.571], [2.876, 1.287, 7.312], [4.406, 2.064, 12.472], [8.455, 3.114, 7.379], [5.592, 3.574, 5.631], [1.601, 6.584, 12.399], [9.53, 8.482, 5.974], [0.432, 0.506, 7.303], [6.58, 5.996, 5.688], [1.726, 0.815, 5.026], [2.624, 7.9, 10.407], [4.114, 5.325, 6.622], [0.811, 6.047, 8.314], [7.326, 1.817, 5.35], [5.04, 7.616, 12.661], [2.516, 0.156, 12.05], [2.828, 1.637, 12.476], [6.011, 7.647, 10.019], [1.43, 6.865, 7.062], [5.617, 2.085, 11.377], [1.761, 5.754, 5.911], [7.048, 4.798, 10.897], [0.452, 3.88, 9.803], [8.563, 4.352, 5.079], [6.186, 6.108, 10.493], [5.712, 1.647, 7.463], [4.822, 8.022, 8.963], [5.797, 2.002, 5.892], [4.042, 8.232, 13.774], [2.737, 7.598, 7.693], [9.898, 2.016, 5.384], [8.675, 3.208, 19.684], [10.149, 10.207, 21.068], [1.138, 6.728, 14.976], [10.151, 3.207, 21.068], [2.312, 8.457, 19.965], [7.542, 8.403, 17.767], [0.945, 4.955, 21.436], [3.425, 6.707, 19.681], [4.11, 6.356, 12.067], [6.146, 6.709, 19.487], [9.004, 1.458, 21.497], [3.753, 4.957, 21.495], [8.673, 6.71, 19.684], [2.264, 1.8, 13.966], [3.156, 3.233, 17.081], [9.314, 9.791, 14.334], [0.944, 8.458, 21.439], [4.693, 4.575, 17.424], [6.145, 10.207, 19.487], [1.299, 10.31, 17.347], [6.262, 6.749, 15.954], [8.33, 6.658, 16.496], [0.898, 3.206, 19.48], [6.193, 1.457, 21.444], [3.427, 3.207, 19.68], [9.004, 8.459, 21.497], [4.899, 3.206, 21.071], [2.222, 1.533, 17.828], [7.562, 1.458, 19.972], [3.752, 1.458, 21.494], [10.014, 10.468, 16.762], [8.498, 9.734, 12.543], [7.564, 4.958, 19.97], [1.886, 8.408, 17.804], [5.221, 6.545, 17.559], [6.419, 9.957, 17.265], [0.896, 10.206, 19.481], [2.068, 4.882, 17.896], [0.896, 6.708, 19.482], [9.005, 4.96, 21.496], [3.816, 8.725, 15.744], [7.56, 8.459, 19.974], [2.314, 4.956, 19.965], [2.293, 9.958, 15.657], [1.435, 6.568, 17.039], [8.516, 0.73, 11.132], [10.381, 2.924, 16.373], [4.896, 10.207, 21.071], [-0.417, 1.2, 14.378], [4.795, 2.12, 16.718], [7.401, 1.404, 17.846], [6.327, 3.259, 17.318], [2.313, 1.458, 19.964], [10.149, 6.708, 21.068], [10.06, 5.979, 17.147], [6.193, 4.957, 21.441], [2.364, 3.873, 15.424], [4.896, 6.706, 21.071], [6.148, 3.206, 19.486], [0.74, 2.925, 14.575], [7.406, 2.944, 15.723], [8.689, 8.121, 15.205], [3.751, 8.457, 21.493], [5.459, 9.794, 15.518], [0.944, 1.458, 21.436], [3.482, 6.772, 16.353], [4.826, 8.62, 17.624], [6.862, 1.393, 12.135], [8.843, 1.635, 16.243], [3.424, 10.208, 19.681], [8.673, 10.208, 19.684], [6.192, 8.457, 21.446], [5.956, 1.276, 14.358], [9.649, 6.692, 12.973], [7.287, 5.109, 17.816], [6.722, 8.357, 14.746], [0.503, 8.843, 13.542], [7.753, 0.143, 15.417], [8.057, 7.826, 12.387], [10.561, 4.066, 17.868], [1.78, 10.28, 13.79], [3.121, 5.68, 14.277], [1.767, 9.645, 10.855], [6.58, 5.727, 14.404]]}, "run_times": ["melt and quench of 2 cells with the learned potential PET-MAD, 64 runs (156 atoms): 2,222 to 4,991 s each on 4 vCPUs (AMD EPYC, Intel Xeon).", "r²SCAN relaxation, 127 runs (156 atoms): 95 to 758 s each on 16 vCPUs (AMD EPYC, Intel Xeon).", "HSE06 single point, 4 runs (156 atoms): 324 to 595 s each on 16 vCPUs (AMD EPYC, Intel Xeon)."]}